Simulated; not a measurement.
{"material": "amorphous La₂Sr₂O₅ on 4H-SiC", "family": "amorphous insulators on GaN and silicon carbide", "design": {"channel": "4H-SiC", "host": "La", "guest": "Sr", "share": 0.5, "nitrogen": 0}, "what": "one periodic stack of partly crystallised La₂Sr₂O₅ and 4H-SiC(0001), with two interfaces", "formula": "La20Sr20C120H24O62Si120", "method": "Quenched from the melt with the learned potential PET-MAD, and partly relaxed in r²SCAN with the channel's inner planes held. The barriers use this stack's line-up, HSE06 edges for the channel, and dielectric-dependent PBE0 edges for the vibrating glass. The channel is two mirrored halves, whose backs are capped with hydrogen and face each other across a gap.", "check_against_measurements": {"summary": "Barriers for holes were compared with 18 photoemission values from three groups, mostly of simple oxides on GaN. A change of insulator within one group's values was 0.63 eV off, against 1.03 eV for predicting no change, but among the metal oxides alone it was hardly better than predicting no change. Barriers for electrons failed the same check (1.6 eV off, no better than no change), and oxynitrides, the interface's own dipole and the other properties are unchecked.", "properties": {"barrier for holes": {"bar": "missed, with an error in a change of 0.63 eV, where 0.5 was allowed and predicting no change gives 1.03", "least_change_taken_as_resolved": "0.65 eV"}}, "failed": {"barrier for electrons": "an error in a change of 1.63 eV, against a bar of 0.50 and 1.60 for predicting no change"}}, "known_limit": "Against 12 measured cases on GaN and SiC, ten of this method's conduction edges were within about 0.8 eV, as often high as low. MgO's was about 3 eV too low, and that of an oxide of Al and Ti 1.5 eV too high. So a change in the barrier for electrons between insulators was no better than predicting none.", "caveats": ["By our own rule, a cell is partly crystallised if its cations' strongest Bragg peak is over half a perfect crystal's. Glassy ones have 0.15 to 0.4 of it, and some lie between.", "The hybrid's gaps of these glasses can miss those of real films by about 2 eV either way. Silica's is 9.9 eV against a measured 8.9 (Afanas'ev and Stesmans, 2000), and MgO's barriers on GaN are 2.3 eV for holes and 0.1 for electrons, against a measured 1.2 and 2.8 (Supardan and colleagues, 2019)."], "quench_ps": 13.8, "partly_crystallised": true, "strongest_bragg_peak_of_the_cations": 0.559, "barriers_ev": {"electrons": -0.396, "holes": 1.8}, "r2scan_gap_at_one_k_point_ev": 1.772, "largest_force_left_ev_angstrom": 0.185, "structure_from_learned_potential": {"lattice_angstrom": [[9.228, 5.328, 0.0], [-9.228, 5.328, 0.0], [0.0, 0.0, 49.011]], "sites_fractional": [["Si", 0.0005, 0.5053, 0.5614], ["Si", 0.1686, 0.8369, 0.5609], ["Si", 0.9925, 0.997, 0.5591], ["Si", 0.1703, 0.33, 0.5607], ["Si", 0.3339, 0.6594, 0.5609], ["Si", 0.3385, 0.168, 0.5602], ["Si", 0.5124, 0.5004, 0.5593], ["Si", 0.6636, 0.8283, 0.5586], ["Si", 0.4998, 0.9956, 0.5594], ["Si", 0.6688, 0.3309, 0.559], ["Si", 0.835, 0.6693, 0.5544], ["Si", 0.8339, 0.1671, 0.5607], ["C", 0.1688, 0.6679, 0.548], ["C", 0.3347, 1.0, 0.5467], ["C", 0.1663, 0.1627, 0.5472], ["C", 0.3383, 0.4965, 0.5474], ["C", 0.4971, 0.8279, 0.5464], ["C", 0.5033, 0.3317, 0.546], ["C", 0.6688, 0.668, 0.5444], ["C", 0.8294, 0.9996, 0.5461], ["C", 0.6677, 0.1644, 0.5466], ["C", 0.8343, 0.4997, 0.546], ["C", 0.0033, 0.8357, 0.546], ["C", 0.0025, 0.336, 0.5483], ["Si", 0.1673, 0.6669, 0.5087], ["Si", 0.3334, 0.9999, 0.5082], ["Si", 0.1667, 0.1662, 0.5084], ["Si", 0.3341, 0.4993, 0.5085], ["Si", 0.4989, 0.8321, 0.508], ["Si", 0.5001, 0.3326, 0.5078], ["Si", 0.6666, 0.6668, 0.5067], ["Si", 0.8324, 0.0005, 0.5079], ["Si", 0.6668, 0.166, 0.5081], ["Si", 0.8336, 0.4999, 0.5075], ["Si", 0.001, 0.8341, 0.5075], ["Si", 0.0006, 0.3341, 0.5088], ["C", 0.1667, 0.5, 0.495], ["C", 0.3333, 0.8333, 0.495], ["C", 0.1667, 1.0, 0.495], ["C", 0.3333, 0.3333, 0.495], ["C", 0.5, 0.6667, 0.495], ["C", 0.5, 0.1667, 0.495], ["C", 0.6667, 0.5, 0.495], ["C", 0.8333, 0.8333, 0.495], ["C", 0.6667, 1.0, 0.495], ["C", 0.8333, 0.3333, 0.495], ["C", 0.0, 0.6667, 0.495], ["C", 0.0, 0.1667, 0.495], ["Si", 0.1667, 0.5, 0.4564], ["Si", 0.3333, 0.8333, 0.4564], ["Si", 0.1667, 1.0, 0.4564], ["Si", 0.3333, 0.3333, 0.4564], ["Si", 0.5, 0.6667, 0.4564], ["Si", 0.5, 0.1667, 0.4564], ["Si", 0.6667, 0.5, 0.4564], ["Si", 0.8333, 0.8333, 0.4564], ["Si", 0.6667, 1.0, 0.4564], ["Si", 0.8333, 0.3333, 0.4564], ["Si", 0.0, 0.6667, 0.4564], ["Si", 0.0, 0.1667, 0.4564], ["C", 0.1667, 0.6667, 0.4435], ["C", 0.3333, 0.0, 0.4435], ["C", 0.1667, 0.1667, 0.4435], ["C", 0.3333, 0.5, 0.4435], ["C", 0.5, 0.8333, 0.4435], ["C", 0.5, 0.3333, 0.4435], ["C", 0.6667, 0.6667, 0.4435], ["C", 0.8333, 0.0, 0.4435], ["C", 0.6667, 0.1667, 0.4435], ["C", 0.8333, 0.5, 0.4435], ["C", 0.0, 0.8333, 0.4435], ["C", 0.0, 0.3333, 0.4435], ["Si", 0.1667, 0.6667, 0.405], ["Si", 0.3333, 0.0, 0.405], ["Si", 0.1667, 0.1667, 0.405], ["Si", 0.3333, 0.5, 0.405], ["Si", 0.5, 0.8333, 0.405], ["Si", 0.5, 0.3333, 0.405], ["Si", 0.6667, 0.6667, 0.405], ["Si", 0.8333, 0.0, 0.405], ["Si", 0.6667, 0.1667, 0.405], ["Si", 0.8333, 0.5, 0.405], ["Si", 0.0, 0.8333, 0.405], ["Si", 0.0, 0.3333, 0.405], ["C", 1.0, 0.5, 0.3923], ["C", 0.1667, 0.8333, 0.3923], ["C", 0.0, 0.0, 0.3923], ["C", 0.1667, 0.3333, 0.3923], ["C", 0.3333, 0.6667, 0.3923], ["C", 0.3333, 0.1667, 0.3923], ["C", 0.5, 0.5, 0.3923], ["C", 0.6667, 0.8333, 0.3923], ["C", 0.5, 1.0, 0.3923], ["C", 0.6667, 0.3333, 0.3923], ["C", 0.8333, 0.6667, 0.3923], ["C", 0.8333, 0.1667, 0.3923], ["Si", 1.0, 0.5, 0.3537], ["Si", 0.1667, 0.8333, 0.3537], ["Si", 0.0, 0.0, 0.3537], ["Si", 0.1667, 0.3333, 0.3537], ["Si", 0.3333, 0.6667, 0.3537], ["Si", 0.3333, 0.1667, 0.3537], ["Si", 0.5, 0.5, 0.3537], ["Si", 0.6667, 0.8333, 0.3537], ["Si", 0.5, 1.0, 0.3537], ["Si", 0.6667, 0.3333, 0.3537], ["Si", 0.8333, 0.6667, 0.3537], ["Si", 0.8333, 0.1667, 0.3537], ["C", 0.1667, 0.6667, 0.3408], ["C", 0.3333, 0.0, 0.3408], ["C", 0.1667, 0.1667, 0.3408], ["C", 0.3333, 0.5, 0.3408], ["C", 0.5, 0.8333, 0.3408], ["C", 0.5, 0.3333, 0.3408], ["C", 0.6667, 0.6667, 0.3408], ["C", 0.8333, 0.0, 0.3408], ["C", 0.6667, 0.1667, 0.3408], ["C", 0.8333, 0.5, 0.3408], ["C", 0.0, 0.8333, 0.3408], ["C", 0.0, 0.3333, 0.3408], ["H", 0.1667, 0.6667, 0.319], ["H", 0.3333, 0.0, 0.319], ["H", 0.1667, 0.1667, 0.319], ["H", 0.3333, 0.5, 0.319], ["H", 0.5, 0.8333, 0.319], ["H", 0.5, 0.3333, 0.319], ["H", 0.6667, 0.6667, 0.319], ["H", 0.8333, 0.0, 0.319], ["H", 0.6667, 0.1667, 0.319], ["H", 0.8333, 0.5, 0.319], ["H", 0.0, 0.8333, 0.319], ["H", 0.0, 0.3333, 0.319], ["Si", 0.0026, 0.5046, 0.9985], ["Si", 0.1707, 0.8393, 0.9985], ["Si", 0.9969, 0.9971, 0.9982], ["Si", 0.1645, 0.3337, 0.9987], ["Si", 0.3356, 0.6704, 0.9988], ["Si", 0.3301, 0.1668, 0.0122], ["Si", 0.4934, 0.4972, 0.9991], ["Si", 0.6679, 0.8387, 0.9985], ["Si", 0.5036, 0.0064, 0.0003], ["Si", 0.6614, 0.3318, 0.0004], ["Si", 0.827, 0.6633, 0.9977], ["Si", 0.8326, 0.1734, 0.9996], ["C", 0.169, 0.6716, 0.0118], ["C", 0.3345, 0.0013, 0.0142], ["C", 0.1618, 0.1656, 0.0127], ["C", 0.3303, 0.5004, 0.0122], ["C", 0.501, 0.837, 0.0122], ["C", 0.4978, 0.3356, 0.0144], ["C", 0.6624, 0.6666, 0.0115], ["C", 0.8346, 0.004, 0.0119], ["C", 0.6667, 0.1697, 0.0137], ["C", 0.8315, 0.4997, 0.0118], ["C", 0.9984, 0.8319, 0.0113], ["C", 0.0013, 0.337, 0.0124], ["Si", 0.1667, 0.6671, 0.0507], ["Si", 0.3335, 0.9985, 0.0527], ["Si", 0.164, 0.1664, 0.0523], ["Si", 0.3327, 0.5009, 0.0509], ["Si", 0.5006, 0.8337, 0.0509], ["Si", 0.5013, 0.3354, 0.0528], ["Si", 0.666, 0.6671, 0.0505], ["Si", 0.8331, 0.0001, 0.0507], ["Si", 0.6675, 0.1672, 0.0516], ["Si", 0.8338, 0.5003, 0.0507], ["Si", 0.9988, 0.8321, 0.0504], ["Si", 0.0003, 0.3346, 0.0509], ["C", 0.1667, 0.5, 0.0641], ["C", 0.3333, 0.8333, 0.0641], ["C", 0.1667, 1.0, 0.0641], ["C", 0.3333, 0.3333, 0.0641], ["C", 0.5, 0.6667, 0.0641], ["C", 0.5, 0.1667, 0.0641], ["C", 0.6667, 0.5, 0.0641], ["C", 0.8333, 0.8333, 0.0641], ["C", 0.6667, 1.0, 0.0641], ["C", 0.8333, 0.3333, 0.0641], ["C", 0.0, 0.6667, 0.0641], ["C", 0.0, 0.1667, 0.0641], ["Si", 0.1667, 0.5, 0.1027], ["Si", 0.3333, 0.8333, 0.1027], ["Si", 0.1667, 1.0, 0.1027], ["Si", 0.3333, 0.3333, 0.1027], ["Si", 0.5, 0.6667, 0.1027], ["Si", 0.5, 0.1667, 0.1027], ["Si", 0.6667, 0.5, 0.1027], ["Si", 0.8333, 0.8333, 0.1027], ["Si", 0.6667, 1.0, 0.1027], ["Si", 0.8333, 0.3333, 0.1027], ["Si", 0.0, 0.6667, 0.1027], ["Si", 0.0, 0.1667, 0.1027], ["C", 0.1667, 0.6667, 0.1156], ["C", 0.3333, 0.0, 0.1156], ["C", 0.1667, 0.1667, 0.1156], ["C", 0.3333, 0.5, 0.1156], ["C", 0.5, 0.8333, 0.1156], ["C", 0.5, 0.3333, 0.1156], ["C", 0.6667, 0.6667, 0.1156], ["C", 0.8333, 0.0, 0.1156], ["C", 0.6667, 0.1667, 0.1156], ["C", 0.8333, 0.5, 0.1156], ["C", 0.0, 0.8333, 0.1156], ["C", 0.0, 0.3333, 0.1156], ["Si", 0.1667, 0.6667, 0.1541], ["Si", 0.3333, 0.0, 0.1541], ["Si", 0.1667, 0.1667, 0.1541], ["Si", 0.3333, 0.5, 0.1541], ["Si", 0.5, 0.8333, 0.1541], ["Si", 0.5, 0.3333, 0.1541], ["Si", 0.6667, 0.6667, 0.1541], ["Si", 0.8333, 0.0, 0.1541], ["Si", 0.6667, 0.1667, 0.1541], ["Si", 0.8333, 0.5, 0.1541], ["Si", 0.0, 0.8333, 0.1541], ["Si", 0.0, 0.3333, 0.1541], ["C", 1.0, 0.5, 0.1669], ["C", 0.1667, 0.8333, 0.1669], ["C", 0.0, 0.0, 0.1669], ["C", 0.1667, 0.3333, 0.1669], ["C", 0.3333, 0.6667, 0.1669], ["C", 0.3333, 0.1667, 0.1669], ["C", 0.5, 0.5, 0.1669], ["C", 0.6667, 0.8333, 0.1669], ["C", 0.5, 1.0, 0.1669], ["C", 0.6667, 0.3333, 0.1669], ["C", 0.8333, 0.6667, 0.1669], ["C", 0.8333, 0.1667, 0.1669], ["Si", 1.0, 0.5, 0.2055], ["Si", 0.1667, 0.8333, 0.2055], ["Si", 0.0, 0.0, 0.2055], ["Si", 0.1667, 0.3333, 0.2055], ["Si", 0.3333, 0.6667, 0.2055], ["Si", 0.3333, 0.1667, 0.2055], ["Si", 0.5, 0.5, 0.2055], ["Si", 0.6667, 0.8333, 0.2055], ["Si", 0.5, 1.0, 0.2055], ["Si", 0.6667, 0.3333, 0.2055], ["Si", 0.8333, 0.6667, 0.2055], ["Si", 0.8333, 0.1667, 0.2055], ["C", 0.1667, 0.6667, 0.2184], ["C", 0.3333, 0.0, 0.2184], ["C", 0.1667, 0.1667, 0.2184], ["C", 0.3333, 0.5, 0.2184], ["C", 0.5, 0.8333, 0.2184], ["C", 0.5, 0.3333, 0.2184], ["C", 0.6667, 0.6667, 0.2184], ["C", 0.8333, 0.0, 0.2184], ["C", 0.6667, 0.1667, 0.2184], ["C", 0.8333, 0.5, 0.2184], ["C", 0.0, 0.8333, 0.2184], ["C", 0.0, 0.3333, 0.2184], ["H", 0.1667, 0.6667, 0.2402], ["H", 0.3333, 0.0, 0.2402], ["H", 0.1667, 0.1667, 0.2402], ["H", 0.3333, 0.5, 0.2402], ["H", 0.5, 0.8333, 0.2402], ["H", 0.5, 0.3333, 0.2402], ["H", 0.6667, 0.6667, 0.2402], ["H", 0.8333, 0.0, 0.2402], ["H", 0.6667, 0.1667, 0.2402], ["H", 0.8333, 0.5, 0.2402], ["H", 0.0, 0.8333, 0.2402], ["H", 0.0, 0.3333, 0.2402], ["Sr", 0.402, 0.2676, 0.6804], ["O", 0.2808, 0.9923, 0.6537], ["Sr", 0.3837, 0.4631, 0.6232], ["O", 0.6769, 0.6676, 0.7642], ["O", 0.5492, 0.9322, 0.7446], ["O", 0.3926, 0.5731, 0.9063], ["La", 0.2094, 0.0393, 0.7427], ["O", 0.1109, 0.5319, 0.8529], ["O", 0.555, 0.5116, 0.5913], ["O", 0.2903, 0.2332, 0.8612], ["La", 0.8033, 0.396, 0.6866], ["Sr", 0.7773, 0.4145, 0.8188], ["O", 0.2276, 0.9213, 0.7814], ["O", 0.4971, 0.0224, 0.9677], ["La", 0.6029, 0.6539, 0.935], ["La", 0.1153, 0.797, 0.6825], ["O", 0.165, 0.8491, 0.5941], ["O", 0.9655, 0.3052, 0.9093], ["O", 0.2794, 0.8933, 0.7195], ["Sr", 0.3793, 0.7091, 0.8643], ["O", 0.641, 0.9265, 0.9069], ["La", 0.2296, 0.007, 0.8777], ["O", 0.8131, 0.6557, 0.9646], ["La", 0.9868, 0.1086, 0.685], ["O", 0.9687, 0.8503, 0.7201], ["O", 0.5869, 0.1801, 0.6982], ["La", 0.8857, 0.6383, 0.7484], ["O", 0.0027, 0.0001, 0.965], ["Sr", 0.7256, 0.6925, 0.6836], ["O", 0.4117, 0.0769, 0.9116], ["Sr", 0.4006, 0.159, 0.809], ["O", 0.926, 0.9332, 0.6516], ["O", 0.7639, 0.6514, 0.9013], ["O", 0.6731, 0.8499, 0.9651], ["O", 0.2613, 0.6996, 0.6684], ["O", 0.4222, 0.242, 0.7589], ["O", 0.4608, 0.5242, 0.6935], ["Sr", 0.6896, 0.0131, 0.8047], ["Sr", 0.035, 0.3907, 0.7607], ["O", 0.9873, 0.5192, 0.5945], ["Sr", 0.06, 0.2643, 0.8654], ["O", 0.8263, 0.1872, 0.9667], ["O", 0.4988, 0.9863, 0.5923], ["O", 0.7016, 0.4962, 0.719], ["O", 0.1637, 0.7136, 0.9099], ["O", 0.3517, 0.1764, 0.5934], ["La", 0.5346, 0.4413, 0.8684], ["O", 0.3784, 0.952, 0.8528], ["O", 0.0095, 0.7852, 0.8552], ["O", 0.1955, 0.2146, 0.7139], ["O", 0.8347, 0.166, 0.5943], ["Sr", 0.6305, 0.1067, 0.874], ["Sr", 0.2126, 0.487, 0.6954], ["La", 0.3334, 0.7742, 0.7603], ["Sr", 0.0073, 0.8086, 0.9359], ["O", 0.5559, 0.9579, 0.6456], ["O", 0.1616, 0.3187, 0.9657], ["O", 0.5854, 0.6745, 0.8513], ["La", 0.8166, 0.8492, 0.869], ["Sr", 0.5348, 0.1713, 0.6247], ["Sr", 0.3848, 0.183, 0.952], ["La", 0.9681, 0.5802, 0.8796], ["Sr", 0.7667, 0.9151, 0.7431], ["La", 0.4105, 0.8712, 0.9323], ["Sr", 0.5211, 0.6061, 0.8043], ["Sr", 0.0192, 0.3561, 0.6227], ["O", 0.8211, 0.0626, 0.8494], ["O", 0.6532, 0.8061, 0.5914], ["O", 0.176, 0.3214, 0.5938], ["O", 0.9696, 0.555, 0.7852], ["La", 0.872, 0.0656, 0.9331], ["O", 0.7296, 0.9269, 0.6955], ["O", 0.1967, 0.2572, 0.652], ["O", 0.6284, 0.3194, 0.9682], ["O", 0.407, 0.757, 0.8041], ["O", 0.3444, 0.6734, 0.9654], ["O", 0.8519, 0.1439, 0.7654], ["O", 0.0113, 0.5101, 0.9653], ["La", 0.1483, 0.0582, 0.6224], ["O", 0.9851, 0.51, 0.7214], ["O", 0.9052, 0.6174, 0.6599], ["O", 0.9457, 0.294, 0.671], ["La", 0.4747, 0.4689, 0.7383], ["O", 0.9648, 0.9809, 0.5918], ["Sr", 0.629, 0.1896, 0.7504], ["La", 0.7868, 0.5553, 0.6152], ["La", 0.1823, 0.4863, 0.9335], ["O", 0.6078, 0.4103, 0.6472], ["O", 0.296, 0.5388, 0.7475], ["La", 0.3243, 0.8109, 0.6237], ["O", 0.4775, 0.4705, 0.9663], ["O", 0.6292, 0.1877, 0.8012], ["O", 0.3296, 0.6424, 0.5944], ["O", 0.553, 0.416, 0.8239], ["O", 0.6857, 0.3385, 0.592], ["O", 0.726, 0.3764, 0.87], ["La", 0.513, 0.9399, 0.6923], ["La", 0.753, 0.9656, 0.6232], ["O", 0.2009, 0.8718, 0.9661], ["Sr", 0.1625, 0.7483, 0.8186], ["Sr", 0.8064, 0.3694, 0.9382], ["O", 0.0038, 0.9985, 0.9005]]}, "structure_after_r2scan": {"lattice_angstrom": [[9.228, 5.328, 0.0], [-9.228, 5.328, 0.0], [0.0, 0.0, 49.011]], "sites_fractional": [["Si", 0.0008, 0.5057, 0.561], ["Si", 0.1715, 0.8345, 0.5611], ["Si", 0.9945, 0.9985, 0.5592], ["Si", 0.1694, 0.3306, 0.5604], ["Si", 0.3331, 0.6584, 0.5607], ["Si", 0.337, 0.1681, 0.5606], ["Si", 0.5134, 0.5015, 0.5589], ["Si", 0.6642, 0.8307, 0.5586], ["Si", 0.4993, 0.9955, 0.5594], ["Si", 0.6661, 0.3289, 0.5592], ["Si", 0.8348, 0.6686, 0.55], ["Si", 0.8348, 0.1689, 0.5606], ["C", 0.1688, 0.667, 0.5476], ["C", 0.3343, 0.0005, 0.547], ["C", 0.1663, 0.1633, 0.5471], ["C", 0.3391, 0.4967, 0.5473], ["C", 0.4971, 0.8282, 0.5464], ["C", 0.5022, 0.3313, 0.5461], ["C", 0.6694, 0.6696, 0.5442], ["C", 0.831, 0.0007, 0.5464], ["C", 0.6675, 0.1644, 0.5467], ["C", 0.8329, 0.4993, 0.5461], ["C", 0.0039, 0.8347, 0.5466], ["C", 0.0024, 0.337, 0.548], ["Si", 0.1678, 0.6668, 0.5087], ["Si", 0.3336, 1.0, 0.5085], ["Si", 0.1668, 0.1664, 0.5085], ["Si", 0.3342, 0.4989, 0.5085], ["Si", 0.499, 0.8324, 0.5082], ["Si", 0.4993, 0.3319, 0.508], ["Si", 0.6661, 0.6672, 0.5062], ["Si", 0.8326, 0.0011, 0.5081], ["Si", 0.6663, 0.1656, 0.5082], ["Si", 0.833, 0.4989, 0.5069], ["Si", 0.0018, 0.8345, 0.5071], ["Si", 0.0009, 0.3343, 0.5088], ["C", 0.1667, 0.5, 0.495], ["C", 0.3333, 0.8333, 0.495], ["C", 0.1667, 1.0, 0.495], ["C", 0.3333, 0.3333, 0.495], ["C", 0.5, 0.6667, 0.495], ["C", 0.5, 0.1667, 0.495], ["C", 0.6667, 0.5, 0.495], ["C", 0.8333, 0.8333, 0.495], ["C", 0.6667, 1.0, 0.495], ["C", 0.8333, 0.3333, 0.495], ["C", 0.0, 0.6667, 0.495], ["C", 0.0, 0.1667, 0.495], ["Si", 0.1667, 0.5, 0.4564], ["Si", 0.3333, 0.8333, 0.4564], ["Si", 0.1667, 1.0, 0.4564], ["Si", 0.3333, 0.3333, 0.4564], ["Si", 0.5, 0.6667, 0.4564], ["Si", 0.5, 0.1667, 0.4564], ["Si", 0.6667, 0.5, 0.4564], ["Si", 0.8333, 0.8333, 0.4564], ["Si", 0.6667, 1.0, 0.4564], ["Si", 0.8333, 0.3333, 0.4564], ["Si", 0.0, 0.6667, 0.4564], ["Si", 0.0, 0.1667, 0.4564], ["C", 0.1667, 0.6667, 0.4435], ["C", 0.3333, 0.0, 0.4435], ["C", 0.1667, 0.1667, 0.4435], ["C", 0.3333, 0.5, 0.4435], ["C", 0.5, 0.8333, 0.4435], ["C", 0.5, 0.3333, 0.4435], ["C", 0.6667, 0.6667, 0.4435], ["C", 0.8333, 0.0, 0.4435], ["C", 0.6667, 0.1667, 0.4435], ["C", 0.8333, 0.5, 0.4435], ["C", 0.0, 0.8333, 0.4435], ["C", 0.0, 0.3333, 0.4435], ["Si", 0.1667, 0.6667, 0.405], ["Si", 0.3333, 0.0, 0.405], ["Si", 0.1667, 0.1667, 0.405], ["Si", 0.3333, 0.5, 0.405], ["Si", 0.5, 0.8333, 0.405], ["Si", 0.5, 0.3333, 0.405], ["Si", 0.6667, 0.6667, 0.405], ["Si", 0.8333, 0.0, 0.405], ["Si", 0.6667, 0.1667, 0.405], ["Si", 0.8333, 0.5, 0.405], ["Si", 0.0, 0.8333, 0.405], ["Si", 0.0, 0.3333, 0.405], ["C", 1.0, 0.5, 0.3923], ["C", 0.1667, 0.8333, 0.3923], ["C", 0.0, 0.0, 0.3923], ["C", 0.1667, 0.3333, 0.3923], ["C", 0.3333, 0.6667, 0.3923], ["C", 0.3333, 0.1667, 0.3923], ["C", 0.5, 0.5, 0.3923], ["C", 0.6667, 0.8333, 0.3923], ["C", 0.5, 1.0, 0.3923], ["C", 0.6667, 0.3333, 0.3923], ["C", 0.8333, 0.6667, 0.3923], ["C", 0.8333, 0.1667, 0.3923], ["Si", 1.0, 0.5, 0.3537], ["Si", 0.1667, 0.8333, 0.3537], ["Si", 0.0, 0.0, 0.3537], ["Si", 0.1667, 0.3333, 0.3537], ["Si", 0.3333, 0.6667, 0.3537], ["Si", 0.3333, 0.1667, 0.3537], ["Si", 0.5, 0.5, 0.3537], ["Si", 0.6667, 0.8333, 0.3537], ["Si", 0.5, 1.0, 0.3537], ["Si", 0.6667, 0.3333, 0.3537], ["Si", 0.8333, 0.6667, 0.3537], ["Si", 0.8333, 0.1667, 0.3537], ["C", 0.1667, 0.6667, 0.3408], ["C", 0.3333, 0.0, 0.3408], ["C", 0.1667, 0.1667, 0.3408], ["C", 0.3333, 0.5, 0.3408], ["C", 0.5, 0.8333, 0.3408], ["C", 0.5, 0.3333, 0.3408], ["C", 0.6667, 0.6667, 0.3408], ["C", 0.8333, 0.0, 0.3408], ["C", 0.6667, 0.1667, 0.3408], ["C", 0.8333, 0.5, 0.3408], ["C", 0.0, 0.8333, 0.3408], ["C", 0.0, 0.3333, 0.3408], ["H", 0.1667, 0.6667, 0.319], ["H", 0.3333, 0.0, 0.319], ["H", 0.1667, 0.1667, 0.319], ["H", 0.3333, 0.5, 0.319], ["H", 0.5, 0.8333, 0.319], ["H", 0.5, 0.3333, 0.319], ["H", 0.6667, 0.6667, 0.319], ["H", 0.8333, 0.0, 0.319], ["H", 0.6667, 0.1667, 0.319], ["H", 0.8333, 0.5, 0.319], ["H", 0.0, 0.8333, 0.319], ["H", 0.0, 0.3333, 0.319], ["Si", 0.0015, 0.5028, 0.9983], ["Si", 0.1699, 0.8372, 0.9987], ["Si", 0.9969, 0.9955, 0.9983], ["Si", 0.164, 0.332, 0.9991], ["Si", 0.3344, 0.6684, 0.9989], ["Si", 0.3299, 0.1658, 0.0114], ["Si", 0.4928, 0.4964, 0.9992], ["Si", 0.6668, 0.8376, 0.9984], ["Si", 0.5031, 0.007, 0.0006], ["Si", 0.6624, 0.3318, 0.0003], ["Si", 0.8267, 0.6629, 0.9979], ["Si", 0.8322, 0.1714, 0.9995], ["C", 0.1679, 0.6694, 0.0118], ["C", 0.3333, 0.0003, 0.0143], ["C", 0.1617, 0.1643, 0.0129], ["C", 0.33, 0.4995, 0.0123], ["C", 0.5, 0.8363, 0.012], ["C", 0.4976, 0.3343, 0.0141], ["C", 0.6622, 0.6661, 0.0115], ["C", 0.8341, 0.0026, 0.0118], ["C", 0.6673, 0.1694, 0.0137], ["C", 0.8318, 0.4997, 0.0117], ["C", 0.9981, 0.8307, 0.0114], ["C", 0.0004, 0.3356, 0.0123], ["Si", 0.1662, 0.6666, 0.0505], ["Si", 0.3332, 0.9985, 0.0528], ["Si", 0.164, 0.166, 0.0523], ["Si", 0.3325, 0.5007, 0.0508], ["Si", 0.5006, 0.8337, 0.0507], ["Si", 0.5011, 0.3349, 0.0527], ["Si", 0.6656, 0.667, 0.0504], ["Si", 0.833, 0.9998, 0.0506], ["Si", 0.6678, 0.1672, 0.0515], ["Si", 0.8338, 0.5, 0.0505], ["Si", 0.9986, 0.8316, 0.0504], ["Si", 0.0002, 0.3345, 0.0507], ["C", 0.1667, 0.5, 0.0641], ["C", 0.3333, 0.8333, 0.0641], ["C", 0.1667, 1.0, 0.0641], ["C", 0.3333, 0.3333, 0.0641], ["C", 0.5, 0.6667, 0.0641], ["C", 0.5, 0.1667, 0.0641], ["C", 0.6667, 0.5, 0.0641], ["C", 0.8333, 0.8333, 0.0641], ["C", 0.6667, 1.0, 0.0641], ["C", 0.8333, 0.3333, 0.0641], ["C", 0.0, 0.6667, 0.0641], ["C", 0.0, 0.1667, 0.0641], ["Si", 0.1667, 0.5, 0.1027], ["Si", 0.3333, 0.8333, 0.1027], ["Si", 0.1667, 1.0, 0.1027], ["Si", 0.3333, 0.3333, 0.1027], ["Si", 0.5, 0.6667, 0.1027], ["Si", 0.5, 0.1667, 0.1027], ["Si", 0.6667, 0.5, 0.1027], ["Si", 0.8333, 0.8333, 0.1027], ["Si", 0.6667, 1.0, 0.1027], ["Si", 0.8333, 0.3333, 0.1027], ["Si", 0.0, 0.6667, 0.1027], ["Si", 0.0, 0.1667, 0.1027], ["C", 0.1667, 0.6667, 0.1156], ["C", 0.3333, 0.0, 0.1156], ["C", 0.1667, 0.1667, 0.1156], ["C", 0.3333, 0.5, 0.1156], ["C", 0.5, 0.8333, 0.1156], ["C", 0.5, 0.3333, 0.1156], ["C", 0.6667, 0.6667, 0.1156], ["C", 0.8333, 0.0, 0.1156], ["C", 0.6667, 0.1667, 0.1156], ["C", 0.8333, 0.5, 0.1156], ["C", 0.0, 0.8333, 0.1156], ["C", 0.0, 0.3333, 0.1156], ["Si", 0.1667, 0.6667, 0.1541], ["Si", 0.3333, 0.0, 0.1541], ["Si", 0.1667, 0.1667, 0.1541], ["Si", 0.3333, 0.5, 0.1541], ["Si", 0.5, 0.8333, 0.1541], ["Si", 0.5, 0.3333, 0.1541], ["Si", 0.6667, 0.6667, 0.1541], ["Si", 0.8333, 0.0, 0.1541], ["Si", 0.6667, 0.1667, 0.1541], ["Si", 0.8333, 0.5, 0.1541], ["Si", 0.0, 0.8333, 0.1541], ["Si", 0.0, 0.3333, 0.1541], ["C", 1.0, 0.5, 0.1669], ["C", 0.1667, 0.8333, 0.1669], ["C", 0.0, 0.0, 0.1669], ["C", 0.1667, 0.3333, 0.1669], ["C", 0.3333, 0.6667, 0.1669], ["C", 0.3333, 0.1667, 0.1669], ["C", 0.5, 0.5, 0.1669], ["C", 0.6667, 0.8333, 0.1669], ["C", 0.5, 1.0, 0.1669], ["C", 0.6667, 0.3333, 0.1669], ["C", 0.8333, 0.6667, 0.1669], ["C", 0.8333, 0.1667, 0.1669], ["Si", 1.0, 0.5, 0.2055], ["Si", 0.1667, 0.8333, 0.2055], ["Si", 0.0, 0.0, 0.2055], ["Si", 0.1667, 0.3333, 0.2055], ["Si", 0.3333, 0.6667, 0.2055], ["Si", 0.3333, 0.1667, 0.2055], ["Si", 0.5, 0.5, 0.2055], ["Si", 0.6667, 0.8333, 0.2055], ["Si", 0.5, 1.0, 0.2055], ["Si", 0.6667, 0.3333, 0.2055], ["Si", 0.8333, 0.6667, 0.2055], ["Si", 0.8333, 0.1667, 0.2055], ["C", 0.1667, 0.6667, 0.2184], ["C", 0.3333, 0.0, 0.2184], ["C", 0.1667, 0.1667, 0.2184], ["C", 0.3333, 0.5, 0.2184], ["C", 0.5, 0.8333, 0.2184], ["C", 0.5, 0.3333, 0.2184], ["C", 0.6667, 0.6667, 0.2184], ["C", 0.8333, 0.0, 0.2184], ["C", 0.6667, 0.1667, 0.2184], ["C", 0.8333, 0.5, 0.2184], ["C", 0.0, 0.8333, 0.2184], ["C", 0.0, 0.3333, 0.2184], ["H", 0.1667, 0.6667, 0.2402], ["H", 0.3333, 0.0, 0.2402], ["H", 0.1667, 0.1667, 0.2402], ["H", 0.3333, 0.5, 0.2402], ["H", 0.5, 0.8333, 0.2402], ["H", 0.5, 0.3333, 0.2402], ["H", 0.6667, 0.6667, 0.2402], ["H", 0.8333, 0.0, 0.2402], ["H", 0.6667, 0.1667, 0.2402], ["H", 0.8333, 0.5, 0.2402], ["H", 0.0, 0.8333, 0.2402], ["H", 0.0, 0.3333, 0.2402], ["Sr", 0.417, 0.2596, 0.6825], ["O", 0.2923, 0.9708, 0.6534], ["Sr", 0.3813, 0.4173, 0.6214], ["O", 0.6997, 0.6771, 0.766], ["O", 0.5604, 0.9315, 0.7442], ["O", 0.3918, 0.5358, 0.9059], ["La", 0.2092, 0.0406, 0.7436], ["O", 0.1202, 0.5229, 0.8536], ["O", 0.5658, 0.5202, 0.5906], ["O", 0.2915, 0.2182, 0.8592], ["La", 0.831, 0.4048, 0.6901], ["Sr", 0.7778, 0.4072, 0.8187], ["O", 0.2065, 0.8952, 0.7796], ["O", 0.4971, 0.0282, 0.9681], ["La", 0.6049, 0.6496, 0.9351], ["La", 0.1349, 0.7797, 0.6866], ["O", 0.1702, 0.8419, 0.5944], ["O", 0.9672, 0.2962, 0.9097], ["O", 0.3065, 0.9258, 0.7195], ["Sr", 0.3849, 0.699, 0.8691], ["O", 0.6286, 0.904, 0.9067], ["La", 0.2316, 0.9977, 0.878], ["O", 0.8131, 0.6569, 0.9648], ["La", 0.0053, 0.1154, 0.6842], ["O", 0.9777, 0.8451, 0.7194], ["O", 0.61, 0.1885, 0.695], ["La", 0.9117, 0.6497, 0.7528], ["O", 0.0031, 0.996, 0.9651], ["Sr", 0.7577, 0.7181, 0.6837], ["O", 0.4139, 0.0779, 0.9118], ["Sr", 0.3999, 0.156, 0.8101], ["O", 0.9263, 0.9214, 0.6512], ["O", 0.7637, 0.6433, 0.9017], ["O", 0.6711, 0.8479, 0.9649], ["O", 0.3003, 0.7072, 0.6719], ["O", 0.4226, 0.2344, 0.7605], ["O", 0.4964, 0.5197, 0.6973], ["Sr", 0.6872, 0.0053, 0.8043], ["Sr", 0.0528, 0.3939, 0.7615], ["O", 0.9822, 0.5194, 0.5939], ["Sr", 0.0608, 0.2513, 0.8663], ["O", 0.826, 0.1822, 0.9665], ["O", 0.4958, 0.9853, 0.5923], ["O", 0.7277, 0.4586, 0.7298], ["O", 0.1781, 0.7047, 0.9096], ["O", 0.3478, 0.1798, 0.5942], ["La", 0.534, 0.4328, 0.8682], ["O", 0.3786, 0.9414, 0.8533], ["O", 0.0133, 0.7736, 0.8559], ["O", 0.201, 0.2198, 0.7144], ["O", 0.8386, 0.172, 0.5943], ["Sr", 0.6309, 0.0962, 0.8733], ["Sr", 0.2466, 0.491, 0.6981], ["La", 0.34, 0.7746, 0.7586], ["Sr", 0.0078, 0.7997, 0.9362], ["O", 0.5756, 0.9592, 0.6451], ["O", 0.1615, 0.3138, 0.9661], ["O", 0.5841, 0.6662, 0.8518], ["La", 0.8178, 0.8379, 0.8687], ["Sr", 0.5429, 0.1645, 0.6254], ["Sr", 0.3894, 0.1922, 0.9517], ["La", 0.9746, 0.569, 0.8794], ["Sr", 0.7793, 0.9219, 0.7436], ["La", 0.4116, 0.8722, 0.9341], ["Sr", 0.523, 0.6076, 0.8043], ["Sr", 0.0277, 0.3692, 0.622], ["O", 0.8196, 0.0504, 0.8495], ["O", 0.6555, 0.8085, 0.5913], ["O", 0.1716, 0.3227, 0.5934], ["O", 0.9832, 0.5457, 0.7868], ["La", 0.8719, 0.0567, 0.9338], ["O", 0.7514, 0.9395, 0.6961], ["O", 0.2109, 0.2283, 0.6527], ["O", 0.6324, 0.3233, 0.968], ["O", 0.421, 0.768, 0.802], ["O", 0.3429, 0.6689, 0.9653], ["O", 0.8611, 0.1515, 0.7656], ["O", 0.0084, 0.5058, 0.9649], ["La", 0.1479, 0.0225, 0.6238], ["O", 0.045, 0.5642, 0.7204], ["O", 0.9089, 0.6089, 0.6616], ["O", 0.9799, 0.3149, 0.6726], ["La", 0.5033, 0.4701, 0.7416], ["O", 0.9719, 0.98, 0.5919], ["Sr", 0.6326, 0.1925, 0.7508], ["La", 0.7805, 0.5488, 0.6166], ["La", 0.1848, 0.4781, 0.934], ["O", 0.603, 0.4035, 0.6453], ["O", 0.3189, 0.5386, 0.7504], ["La", 0.3428, 0.8055, 0.6249], ["O", 0.4766, 0.469, 0.9664], ["O", 0.6256, 0.1792, 0.8021], ["O", 0.3233, 0.6371, 0.5939], ["O", 0.5544, 0.4132, 0.8232], ["O", 0.6823, 0.3365, 0.5921], ["O", 0.7298, 0.3685, 0.8693], ["La", 0.5319, 0.9467, 0.692], ["La", 0.7711, 0.971, 0.6221], ["O", 0.2002, 0.8663, 0.9663], ["Sr", 0.1786, 0.7421, 0.8193], ["Sr", 0.8049, 0.3592, 0.9377], ["O", 0.0022, 0.9912, 0.9003]]}, "definitions": "The barrier for holes is the channel's valence edge less the insulator's, and that for electrons is the insulator's conduction edge less the channel's. By our own rule, the glass's valence edge passes over one filled level for every 20 anions, which in oxides usually puts it 0.2 to 0.7 eV under the highest, and with nitrogen can put it further. Its conduction edge passes over up to as many empty levels that are spread over fewer than ten atoms.", "run_times": ["r²SCAN and HSE06 on the channel's crystal (8 atoms): 8 s on 16 vCPUs (Intel Xeon).", "melt, quench and vibrations of the glass with PET-MAD, 6 runs (99 atoms): 923 to 1,396 s each on 4 vCPUs (AMD EPYC, Intel Xeon).", "r²SCAN relaxation of the glass in the DFT code, 6 runs (99 atoms): 155 to 805 s each on 16 vCPUs (AMD EPYC, Intel Xeon).", "levels of the glass in the DFT code, once with HSE06 and twice with dielectric-dependent PBE0, 6 runs (99 atoms): 366 to 593 s each on 16 vCPUs (AMD EPYC).", "melt and quench of the insulator on the channel with PET-MAD, 10 runs (270 atoms): 919 to 2,736 s each on 16 vCPUs (AMD EPYC, Intel Xeon).", "r²SCAN relaxation of the stack in the DFT code, 10 runs (366 atoms): 304 to 736 s each on 16 vCPUs (AMD EPYC, Intel Xeon)."]}